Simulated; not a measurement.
{"formula": "CoTiV4O12", "space_group": "C2", "property": "infrared spectrum", "method": {"name": "r²SCAN+U (U = 2.3 eV on Co, 1.4 eV on Ti and 1 eV on V), from the harmonic vibrations at Γ and the Born charges, with those charges from Berry phases, and with the electronic permittivity in HSE06", "program": "dft", "known_error": "In our tests of r²SCAN on 200 measured infrared and Raman lines of 41 crystals, half of the frequencies were within 1.6% and nine in ten within 7%, soft ones worst, but no intensity was compared with a measurement; none of those tests was on a magnet."}, "notes": ["In our tests HSE06's electronic permittivity was 5% below the measured one in MnO, and 7 to 25% below PBEsol+U's in four oxides.", "By symmetry, the optical modes are 25A + 26B, seen in both Raman and infrared spectra.", "Only a few kinds of bond are examined in naming a mode's motion, so it may also stretch others.", "The lines are at their harmonic, transverse frequencies. Stability away from Γ wasn't calculated. Intensities are areas, averaged over directions and for a mole of the formula as it's written. A relative one has the largest as 100. Brackets give the direction of the field that is absorbed. Only the main shares of the kinetic energy are given.", "The remaining notes are on the crystal's structure and ground state.", "In our tests on oxides, the gap in r²SCAN with a U missed measured ones by 0.5 eV on average, and was about as often too wide as too narrow.", "r²SCAN+U can choose the wrong magnetic order, or give one to a crystal that really has none."], "caution": "The crystal's structure or ground state is in some doubt; see the notes after the results.", "structure": {"cell": {"a": 10.45, "b": 8.943, "c": 5.51, "beta": 109.31}, "sites": [["Co", "2a", 0, -0.0037, 0], ["Ti", "2b", 0, 0.1627, 0.5], ["V", "4c", 0.2137, 0.6853, 0.0438], ["V", "4c", 0.2193, 0.4776, 0.5703], ["O", "4c", 0.1023, 0.019, 0.3913], ["O", "4c", 0.1117, 0.1629, 0.869], ["O", "4c", 0.1284, 0.3209, 0.4683], ["O", "4c", 0.1471, 0.6183, 0.7357], ["O", "4c", 0.16, 0.5848, 0.25], ["O", "4c", 0.177, 0.8722, 0.0672]], "relaxed_in": "r²SCAN+U (U = 2.3 eV on Co, 1.4 eV on Ti and 1 eV on V)", "starting_structure": "a calculated one from the Alexandria database"}, "values": {"infrared_active_lines": 51, "strongest_line_cm-1": 767, "its_intensity_km_per_mol": 3840, "total_intensity_km_per_mol": 29785, "highest_polar_longitudinal_frequency_cm-1": 993, "lines": [{"frequency_cm-1": 86, "symmetry": "A (∥ b)", "relative_intensity": 4, "raman_active": true, "kinetic_energy": "O 51%, V 43%"}, {"frequency_cm-1": 96, "symmetry": "B (⊥ b)", "relative_intensity": 0, "raman_active": true, "kinetic_energy": "O 66%, Co 17%"}, {"frequency_cm-1": 110, "symmetry": "B (⊥ b)", "relative_intensity": 7, "raman_active": true, "kinetic_energy": "O 55%, V 39%"}, {"frequency_cm-1": 120, "symmetry": "A (∥ b)", "relative_intensity": 6, "raman_active": true, "kinetic_energy": "V 34%, O 31%, Co 20%"}, {"frequency_cm-1": 137, "symmetry": "A (∥ b)", "relative_intensity": 3, "raman_active": true, "kinetic_energy": "Co 52%, Ti 19%, V 19%"}, {"frequency_cm-1": 142, "symmetry": "B (⊥ b)", "relative_intensity": 10, "raman_active": true, "kinetic_energy": "O 54%, Ti 23%, Co 15%"}, {"frequency_cm-1": 144, "symmetry": "A (∥ b)", "relative_intensity": 4, "raman_active": true, "kinetic_energy": "O 54%, V 40%"}, {"frequency_cm-1": 155, "symmetry": "B (⊥ b)", "relative_intensity": 10, "raman_active": true, "kinetic_energy": "O 36%, Co 33%, V 16%"}, {"frequency_cm-1": 178, "symmetry": "B (⊥ b)", "relative_intensity": 17, "raman_active": true, "kinetic_energy": "O 51%, V 32%, Ti 15%"}, {"frequency_cm-1": 187, "symmetry": "B (⊥ b)", "relative_intensity": 0, "raman_active": true, "kinetic_energy": "O 35%, Co 32%, V 23%"}, {"frequency_cm-1": 191, "symmetry": "A (∥ b)", "relative_intensity": 0, "raman_active": true, "kinetic_energy": "O 74%, V 22%"}, {"frequency_cm-1": 209, "symmetry": "B (⊥ b)", "relative_intensity": 0, "raman_active": true, "kinetic_energy": "O 45%, V 23%, Co 21%"}, {"frequency_cm-1": 215, "symmetry": "A (∥ b)", "relative_intensity": 5, "raman_active": true, "kinetic_energy": "O 66%, V 33%"}, {"frequency_cm-1": 222, "symmetry": "B (⊥ b)", "relative_intensity": 10, "raman_active": true, "kinetic_energy": "O 73%, V 18%"}, {"frequency_cm-1": 235, "symmetry": "A (∥ b)", "relative_intensity": 1, "raman_active": true, "kinetic_energy": "O 72%, V 15%"}, {"frequency_cm-1": 241, "symmetry": "B (⊥ b)", "relative_intensity": 2, "raman_active": true, "kinetic_energy": "O 64%, V 22%"}, {"frequency_cm-1": 245, "symmetry": "A (∥ b)", "relative_intensity": 35, "raman_active": true, "kinetic_energy": "O 53%, V 40%"}, {"frequency_cm-1": 254, "symmetry": "B (⊥ b)", "relative_intensity": 17, "raman_active": true, "kinetic_energy": "O 78%, V 20%"}, {"frequency_cm-1": 254, "symmetry": "A (∥ b)", "relative_intensity": 5, "raman_active": true, "kinetic_energy": "O 81%, V 17%"}, {"frequency_cm-1": 275, "symmetry": "B (⊥ b)", "relative_intensity": 0, "raman_active": true, "kinetic_energy": "O 55%, V 16%"}, {"frequency_cm-1": 283, "symmetry": "A (∥ b)", "relative_intensity": 0, "raman_active": true, "kinetic_energy": "O 86%"}, {"frequency_cm-1": 303, "symmetry": "B (⊥ b)", "relative_intensity": 26, "raman_active": true, "kinetic_energy": "O 61%, Co 20%"}, {"frequency_cm-1": 305, "symmetry": "A (∥ b)", "relative_intensity": 0, "raman_active": true, "kinetic_energy": "O 93%"}, {"frequency_cm-1": 313, "symmetry": "B (⊥ b)", "relative_intensity": 6, "raman_active": true, "kinetic_energy": "O 92%"}, {"frequency_cm-1": 343, "symmetry": "A (∥ b)", "relative_intensity": 0, "raman_active": true, "kinetic_energy": "O 79%, V 18%"}, {"frequency_cm-1": 350, "symmetry": "B (⊥ b)", "relative_intensity": 31, "raman_active": true, "kinetic_energy": "O 65%, V 17%"}, {"frequency_cm-1": 351, "symmetry": "A (∥ b)", "relative_intensity": 2, "raman_active": true, "kinetic_energy": "O 57%, V 33%"}, {"frequency_cm-1": 357, "symmetry": "A (∥ b)", "relative_intensity": 4, "raman_active": true, "kinetic_energy": "O 87%"}, {"frequency_cm-1": 369, "symmetry": "B (⊥ b)", "relative_intensity": 27, "raman_active": true, "kinetic_energy": "O 74%"}, {"frequency_cm-1": 374, "symmetry": "A (∥ b)", "relative_intensity": 2, "raman_active": true, "kinetic_energy": "O 93%"}, {"frequency_cm-1": 394, "symmetry": "A (∥ b)", "relative_intensity": 42, "raman_active": true, "kinetic_energy": "O 73%, V 19%"}, {"frequency_cm-1": 396, "symmetry": "B (⊥ b)", "relative_intensity": 9, "raman_active": true, "kinetic_energy": "O 75%, V 16%"}, {"frequency_cm-1": 407, "symmetry": "B (⊥ b)", "relative_intensity": 15, "raman_active": true, "kinetic_energy": "O 70%, V 26%"}, {"frequency_cm-1": 437, "symmetry": "B (⊥ b)", "relative_intensity": 13, "raman_active": true, "kinetic_energy": "O 85%"}, {"frequency_cm-1": 453, "symmetry": "A (∥ b)", "relative_intensity": 10, "raman_active": true, "kinetic_energy": "O 84%"}, {"frequency_cm-1": 458, "symmetry": "B (⊥ b)", "relative_intensity": 22, "raman_active": true, "kinetic_energy": "O 84%"}, {"frequency_cm-1": 490, "symmetry": "A (∥ b)", "relative_intensity": 23, "raman_active": true, "kinetic_energy": "O 91%"}, {"frequency_cm-1": 521, "symmetry": "B (⊥ b)", "relative_intensity": 16, "raman_active": true, "kinetic_energy": "O 61%, V 38%", "motion": "stretches V–O"}, {"frequency_cm-1": 528, "symmetry": "A (∥ b)", "relative_intensity": 3, "raman_active": true, "kinetic_energy": "O 67%, V 32%", "motion": "stretches V–O"}, {"frequency_cm-1": 581, "symmetry": "B (⊥ b)", "relative_intensity": 77, "raman_active": true, "kinetic_energy": "O 71%, V 26%", "motion": "stretches V–O"}, {"frequency_cm-1": 634, "symmetry": "A (∥ b)", "relative_intensity": 25, "raman_active": true, "kinetic_energy": "O 69%, V 28%", "motion": "stretches V–O"}, {"frequency_cm-1": 719, "symmetry": "B (⊥ b)", "relative_intensity": 59, "raman_active": true, "kinetic_energy": "O 67%, V 31%", "motion": "stretches V–O"}, {"frequency_cm-1": 742, "symmetry": "A (∥ b)", "relative_intensity": 5, "raman_active": true, "kinetic_energy": "O 70%, V 29%", "motion": "stretches V–O"}, {"frequency_cm-1": 765, "symmetry": "A (∥ b)", "relative_intensity": 13, "raman_active": true, "kinetic_energy": "O 66%, V 34%", "motion": "stretches V–O"}, {"frequency_cm-1": 767, "symmetry": "B (⊥ b)", "relative_intensity": 100, "raman_active": true, "kinetic_energy": "O 66%, V 34%", "motion": "stretches V–O"}, {"frequency_cm-1": 785, "symmetry": "B (⊥ b)", "relative_intensity": 2, "raman_active": true, "kinetic_energy": "O 71%, V 28%", "motion": "stretches V–O"}, {"frequency_cm-1": 792, "symmetry": "A (∥ b)", "relative_intensity": 70, "raman_active": true, "kinetic_energy": "O 73%, V 26%", "motion": "stretches V–O"}, {"frequency_cm-1": 863, "symmetry": "B (⊥ b)", "relative_intensity": 7, "raman_active": true, "kinetic_energy": "O 88%", "motion": "stretches V–O"}, {"frequency_cm-1": 875, "symmetry": "A (∥ b)", "relative_intensity": 17, "raman_active": true, "kinetic_energy": "O 94%", "motion": "stretches V–O"}, {"frequency_cm-1": 920, "symmetry": "B (⊥ b)", "relative_intensity": 5, "raman_active": true, "kinetic_energy": "O 84%, V 16%", "motion": "stretches V–O"}, {"frequency_cm-1": 931, "symmetry": "A (∥ b)", "relative_intensity": 7, "raman_active": true, "kinetic_energy": "O 87%", "motion": "stretches V–O"}]}, "ground_state": {"method": "r²SCAN+U", "program": "dft", "energy_above_hull_meV_per_atom": 59, "magnetic_order": "ferrimagnetic", "kind_of_order_is_decided_in_this_method": false}, "notes_on_the_results": {"notes": ["The Born charges, as means over directions and each element's atoms, are 2.49 for Co, 6.89 for Ti, 4.77 for V and −2.37 for O. A line's dipole needn't follow from the mean Born charges, since their principal values run from 4.89 to 8.48 for Ti, from 3.39 to 6.95 for V and from −6.32 to −0.57 for O.", "The remaining notes are on the crystal's structure and ground state.", "The magnetic order is undecided, since the lowest states are too close to rank with confidence."]}, "run_times": {"this_property": ["r²SCAN+U finite-difference Γ-point phonons with their ground state (18 atoms, 108 k-points, spin-polarised): 34 min on 16 vCPUs (Intel Xeon).", "r²SCAN+U single point with Berry-phase polarisation, 55 runs (18 atoms, 252 k-points, spin-polarised): 68 s to 10 min each on 16 vCPUs (Intel Xeon), summing to 2.8 h.", "HSE06 single point (18 atoms, 36 k-points, spin-polarised): 7.5 min on 16 vCPUs (Intel Xeon).", "HSE06 DFPT permittivity and Born charges with their ground state (18 atoms, 36 k-points, further k-points of its own for the field's response, spin-polarised): 5.6 min on 32 vCPUs (AMD EPYC).", "Together these used 58 vCPU-hours."]}}